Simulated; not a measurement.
{"property": "formation energy and charge levels of a defect in a 2D semiconductor or insulator", "host": "monolayer WS₂ (2H)", "formula": "WS2", "defect": "Ru on a site of W", "symbol": "Ru_W", "series": ["Atoms on a site of W, in monolayer WS₂, with what is put in changing", "Monolayers with Ru on the site of a cation, with the host changing", "Ru_W in monolayer WS₂, with the biaxial strain changing"], "method": "Plane-wave PAW DFT in our DFT code, on a free-standing monolayer that repeats only in its plane, with no symmetry and no vibrations. r²SCAN+rVV10 made 79 rough relaxations in a cell of 48 sites at one k-point, from different sites, remade bonds, random moves and net spins, and from the lowest neutral shapes among 120 relaxations in the learned potential PET-MAD and in another. r²SCAN+rVV10 relaxed the lowest few at each charge in the main cell of 108 sites at Γ, and HSE06, which has no dispersion here, relaxed the lowest few of those, and each charge's shape at the next. r²SCAN+rVV10 also tried HSE06's lowest. rev-vdW-DF2 relaxed only r²SCAN+rVV10's lowest, or failing that HSE06's. Each of these three functionals has its own lattice, which is held. Forces were brought under 0.025 eV/Å. The charges from −2 to +2 were tried. The screened hybrid is a single point on HSE06's structure. It is r²SCAN with a share of exact exchange that follows the sheet's calculated screening, from 7% at short range to 100% at long range. Spin–orbit coupling is only in the values that name it, which are single points with any moment along the normal. Each listed charge's lowest state in the main cell was tested by our DFT code's search for lower electronic states. A charged cell is corrected to a lone defect by our own form of the dielectric-slab correction (after Komsa and others, Phys. Rev. X 4, 031044), with r²SCAN+rVV10's static polarisabilities and the far atoms' potentials. The large cell has 243 sites.", "lab_check_and_known_error": "This kind missed its lab check for levels, sites and ionisation energies, and passed it for the type of doping. The levels were measured by tunnelling in Mo and W dichalcogenides on substrates, while these sheets are free, and are themselves uncertain by 0.1 to 0.35 eV. With spin–orbit shifts added, HSE06's one-electron levels missed 21 measured depths by 0.30 eV on average (14% of the gap, against a mark of 10%), mostly by being shallower, and ordered 87% of clearly different pairs rightly. Its charge transition levels missed 12 by 0.29 eV (15%), the screened hybrid's by 0.27 (14%), and both ordered only 55% rightly. HSE06 had the measured type of doping in 24 of 26 cases, and the site, shape or spin in 10 of 14, some of them measured on thicker crystals, and two hosts' ionisation energies missed by 3% on average. Before doubtful measurements were set aside those were 25 of 29, 10 of 15 and, for three hosts, 6%. No formation energy was checked against a measurement. In r²SCAN+rVV10, and mostly in Mo and W dichalcogenides, a cell about twice as large moved formation energies and levels by 0.02 eV on average (under 1% of the mean energy or gap), though a shallow carrier's can move by 0.2. In that functional VASP repeated 49 formation energies to 0.02 eV on average (0.7% of their mean size), and 99 levels to under 0.01 eV (0.3% of the gap). In 59 cases from across this kind, a search with three times the starts found an HSE06 state that was over 0.1 eV lower (4% of a typical gap) at 10 of 195 charges, by up to 0.85 eV, though at none in a Mo or W dichalcogenide.", "definitions": "A defect counts as named while its guests stay near their sites and no other atom leaves its own by most of a bond. Other defects of the same atoms, such as swaps, weren't searched in full. Charge transition levels are thermodynamic, between the lowest shapes and spins found at each charge, and include the weakly screened energy of charging a sheet in vacuum. Of the band gaps, only the screened hybrid's and G₀W₀'s have that energy too, so a level just beyond another method's edge (a negative depth) can be inside a free sheet's gap. The screened hybrid's depths can be a few tenths of an eV too large, as its gap is mostly wider than G₀W₀'s and lacks spin–orbit coupling. A substrate or a dielectric would narrow the gap, and make donors and acceptors shallower. A carrier spreads over the cell if its mean weight on the outer half of the atoms is over 60% of that on all. A charge that is only such a carrier isn't counted, and a method that doesn't hold a charge has no value for its levels. A defect that is positive at mid-gap acts as a donor, and one that is negative as an acceptor, while a neutral one may still be a deep trap. There two charges are given where a level lies within 0.1 eV, and a neutral defect's spread carrier counts as given up. The screening length is 2π times the in-plane polarisability. One-electron levels are Kohn–Sham eigenvalues above that method's valence band, aligned by the far atoms with no charge correction. They're among the ten bands on either side of the last filled one, less those that spread over the cell. Without spin or spin–orbit coupling each holds two electrons. HSE06's solid reservoirs have r²SCAN+rVV10's cells, which are scaled to its own minimum unless they hold layers, chains or molecules. In a limit that is rich in one of the host's elements, the monolayer sets the other's, and no further compound is considered. A method in which the monolayer is unstable against its elements has no such limits. Heights count from the bent sheet, and nearest atoms are in Å from the defect's middle, with z along the normal. Moments are Hirshfeld's. A small v is a vacancy.", "notes": ["HSE06 suits metals poorly, so its formation energies that rest on metallic Ru are less sure, though the levels don't rest on that. In HSE06, r²SCAN+rVV10 and rev-vdW-DF2 that metal has a cohesion of about 5.3, 6.7 and 7.2 eV an atom.", "In r²SCAN+rVV10 the level to the charge -2 lies well inside the conduction band, and isn't listed."], "host_values": {"lattice_constants_Å": {"HSE06": [3.159], "r²SCAN+rVV10": [3.17], "rev-vdW-DF2": [3.173]}, "bonds_in_HSE06_Å": {"W–S": [2.4]}, "band_gap_eV": {"HSE06": 2.36, "screened hybrid": 2.93, "r²SCAN+rVV10": 1.97, "rev-vdW-DF2": 1.86, "r²SCAN+rVV10 with spin–orbit coupling": 1.71, "G₀W₀ from r²SCAN, on HSE06's structure": 2.7}, "valence_band_from_the_vacuum_eV": {"HSE06": -6.11, "screened hybrid": -6.43, "r²SCAN+rVV10": -5.95, "rev-vdW-DF2": -5.93, "r²SCAN+rVV10 with spin–orbit coupling": -5.72}, "static_screening_length_in_r²SCAN+rVV10_Å": 37.7, "formation_energy_eV_per_formula_unit": {"HSE06": -2.74, "r²SCAN+rVV10": -2.55, "rev-vdW-DF2": -2.49}}, "formation_energy_when_neutral_eV": {"from hcp Ru and bcc W": {"HSE06": 2.75, "r²SCAN+rVV10": 2.91, "rev-vdW-DF2": 2.85, "r²SCAN+rVV10 in the large cell": 2.92}, "on the two limits": "They are lower bounds, since a guest's own compounds with the host's elements may form first, which can raise them by several eV.", "W-rich, with Ru from hcp Ru": {"HSE06": 2.75, "r²SCAN+rVV10": 2.91, "rev-vdW-DF2": 2.85}, "S-rich, with Ru from hcp Ru": {"HSE06": 0.01, "r²SCAN+rVV10": 0.36, "rev-vdW-DF2": 0.36}}, "charge_with_the_Fermi_level_at_mid_gap": {"HSE06": "0", "screened hybrid": "0", "r²SCAN+rVV10": "0", "rev-vdW-DF2": "0"}, "charges_stable_within_the_gap": {"HSE06": [1, 0, -1], "screened hybrid": [2, 1, 0, -1]}, "charge_transition_levels": [{"transition": "(+2/+1)", "from_the_vacuum_eV": {"HSE06": -6.21, "screened hybrid": -6.21, "r²SCAN+rVV10": -6.18, "rev-vdW-DF2": -6.2, "r²SCAN+rVV10 with spin–orbit coupling": -6.18, "r²SCAN+rVV10 in the large cell": -6.2}, "above_the_valence_band_eV": {"HSE06": -0.1, "screened hybrid": 0.22, "r²SCAN+rVV10": -0.23, "rev-vdW-DF2": -0.27, "r²SCAN+rVV10 with spin–orbit coupling": -0.46, "r²SCAN+rVV10 in the large cell": -0.25}, "below_the_conduction_band_eV": {"HSE06": 2.46, "screened hybrid": 2.7, "r²SCAN+rVV10": 2.21, "rev-vdW-DF2": 2.13, "r²SCAN+rVV10 with spin–orbit coupling": 2.17, "r²SCAN+rVV10 in the large cell": 2.22}}, {"transition": "(+1/0)", "from_the_vacuum_eV": {"HSE06": -5.29, "screened hybrid": -5.25, "r²SCAN+rVV10": -5.24, "rev-vdW-DF2": -5.34, "r²SCAN+rVV10 with spin–orbit coupling": -5.25, "r²SCAN+rVV10 in the large cell": -5.25}, "above_the_valence_band_eV": {"HSE06": 0.82, "screened hybrid": 1.18, "r²SCAN+rVV10": 0.71, "rev-vdW-DF2": 0.59, "r²SCAN+rVV10 with spin–orbit coupling": 0.48, "r²SCAN+rVV10 in the large cell": 0.71}, "below_the_conduction_band_eV": {"HSE06": 1.54, "screened hybrid": 1.75, "r²SCAN+rVV10": 1.27, "rev-vdW-DF2": 1.28, "r²SCAN+rVV10 with spin–orbit coupling": 1.23, "r²SCAN+rVV10 in the large cell": 1.27}}, {"transition": "(0/-1)", "from_the_vacuum_eV": {"HSE06": -3.94, "screened hybrid": -3.97, "r²SCAN+rVV10": -4.01, "rev-vdW-DF2": -4.05, "r²SCAN+rVV10 with spin–orbit coupling": -4.02, "r²SCAN+rVV10 in the large cell": -3.98}, "above_the_valence_band_eV": {"HSE06": 2.18, "screened hybrid": 2.46, "r²SCAN+rVV10": 1.94, "rev-vdW-DF2": 1.88, "r²SCAN+rVV10 with spin–orbit coupling": 1.71, "r²SCAN+rVV10 in the large cell": 1.97}, "below_the_conduction_band_eV": {"HSE06": 0.19, "screened hybrid": 0.47, "r²SCAN+rVV10": 0.03, "rev-vdW-DF2": -0.01, "r²SCAN+rVV10 with spin–orbit coupling": 0.01, "r²SCAN+rVV10 in the large cell": 0.0}}], "agreement_of_the_methods": "HSE06, r²SCAN+rVV10 and rev-vdW-DF2 agree on the sign of the formation energy from the elements, and span 0.16 eV, or 5% of the largest. HSE06, screened hybrid, r²SCAN+rVV10 and rev-vdW-DF2 agree on its charge at mid-gap. From the vacuum, the 4 functionals' (+2/+1) levels span 0.03 eV, or 1% of HSE06's gap. From the vacuum, the 4 functionals' (+1/0) levels span 0.10 eV, or 4% of HSE06's gap. From the vacuum, the 4 functionals' (0/-1) levels span 0.11 eV, or 5% of HSE06's gap.", "states": [{"charge": 2, "method": "HSE06", "net_spin_μB": 0, "structure": "One Ru lies on a site of W, with 6 S at 2.37 Å and 6 W at 3.17 Å.", "Bader_charges_e": ["Ru +0.52"], "one_electron_levels_in_the_gap_eV": {"HSE06": ["1.43: empty, 53% on W, 31% on S, 15% on Ru", "1.49 (×2): empty, 39% on S, 38% on W, 23% on Ru", "2.19 (×2): empty, 57% on S, 36% on Ru, 7% on W"], "r²SCAN+rVV10 with spin–orbit coupling": ["0.79 (×4): empty", "0.90 (×2): empty", "1.32 (×2): empty", "1.39 (×2): empty"]}, "charge_correction_eV": 3.1, "nearest_atoms": ["Ru 0.00 0.00 0.00", "S -1.57 -0.90 1.53", "S -1.57 -0.90 -1.53", "S 0.00 1.81 1.53", "S 0.00 1.81 -1.53", "S 1.57 -0.91 1.53", "S 1.57 -0.91 -1.53", "W 1.57 2.75 0.00", "W -3.17 -0.01 0.00", "W -1.60 -2.74 0.00", "W -1.58 2.75 0.00", "W 3.17 -0.01 0.00", "W 1.59 -2.74 0.00"]}, {"charge": 1, "method": "HSE06", "net_spin_μB": 1, "structure": "One Ru lies 0.16 Å sideways from a site of W, with 6 S at 2.33 (×2) and 2.38 (×4) Å and 6 W at 3.05 (×2), 3.15 (×2) and 3.35 (×2) Å.", "largest_moments_μB": ["W 0.27", "W 0.27", "Ru 0.24"], "Bader_charges_e": ["Ru +0.55"], "one_electron_levels_in_the_gap_eV": {"HSE06": ["0.55: up, filled, 48% on W, 36% on S, 16% on Ru", "1.75: up, empty, 49% on W, 33% on S, 18% on Ru", "1.92: up, empty, 40% on W, 39% on S, 22% on Ru", "2.27: up, empty, 57% on S, 36% on Ru, 7% on W", "1.63: down, empty, 49% on W, 34% on S, 17% on Ru", "1.81: down, empty, 46% on W, 33% on S, 21% on Ru", "2.01: down, empty, 40% on S, 37% on W, 23% on Ru"], "r²SCAN+rVV10 with spin–orbit coupling": ["0.47: filled", "1.01: empty", "1.08: empty", "1.13: empty", "1.23: empty", "1.31: empty", "1.41: empty", "1.53: empty"]}, "charge_correction_eV": 0.78, "nearest_atoms": ["Ru 0.00 0.00 0.00", "S 0.16 1.84 1.50", "S 1.67 -0.78 1.50", "S 0.16 1.84 -1.51", "S 1.68 -0.78 -1.51", "S -1.50 -0.87 1.56", "S -1.50 -0.87 -1.56", "W -3.05 0.05 0.00", "W -1.48 -2.66 0.00", "W -1.42 2.81 0.00", "W 1.72 -2.64 0.00", "W 3.34 0.11 0.00", "W 1.77 2.84 0.00"]}, {"charge": 0, "method": "HSE06", "net_spin_μB": 0, "structure": "One Ru lies 0.29 Å sideways from a site of W, with 6 S at 2.31 (×2) and 2.39 (×4) Å and 6 W at 2.95 (×2), 3.13 (×2) and 3.50 (×2) Å.", "Bader_charges_e": ["Ru +0.54"], "one_electron_levels_in_the_gap_eV": {"HSE06": ["0.77: filled, 53% on W, 34% on S, 13% on Ru", "2.03: empty, 51% on W, 31% on S, 18% on Ru", "2.27: empty, 61% on W, 31% on S, 9% on Ru"], "r²SCAN+rVV10 with spin–orbit coupling": ["0.68 (×2): filled", "1.35 (×2): empty", "1.58 (×2): empty", "1.61 (×2): empty"]}, "nearest_atoms": ["Ru 0.00 0.00 -0.01", "S 0.31 1.85 1.46", "S 1.76 -0.65 1.46", "S 0.31 1.85 -1.49", "S 1.76 -0.66 -1.49", "S -1.44 -0.83 1.58", "S -1.45 -0.84 -1.60", "W -2.95 0.09 -0.01", "W -1.39 -2.60 -0.01", "W -1.29 2.85 -0.01", "W 1.83 -2.54 -0.01", "W 3.49 0.24 -0.01", "W 1.95 2.90 -0.01"], "next_states_found": [{"higher_by_eV": {"HSE06": 0.23}, "net_spin_μB": 2, "structure": "One Ru lies 0.15 Å sideways from a site of W, with 6 S at 2.36 (×4) and 2.39 (×2) Å and 6 W at 3.04 (×2), 3.22 (×2) and 3.31 (×2) Å."}, {"higher_by_eV": {"HSE06": 0.29}, "net_spin_μB": 0, "structure": "One Ru lies 0.16 Å sideways from a site of W, with 6 S at 2.36 (×4) and 2.39 (×2) Å and 6 W at 3.03 (×2), 3.22 (×2) and 3.32 (×2) Å. Its moments are opposed (a broken-symmetry state), so this isn't a true gap between multiplets."}]}, {"charge": -1, "method": "HSE06", "net_spin_μB": 1, "structure": "One Ru lies 0.28 Å sideways from a site of W, with 6 S at 2.33 (×2), 2.37 (×2) and 2.39 (×2) Å and 6 W at 2.93, 3.01, 3.09, 3.26, 3.46 and 3.49 Å.", "largest_moments_μB": ["Ru 0.30", "W 0.28", "W 0.06", "S 0.06", "S 0.06"], "Bader_charges_e": ["Ru +0.59"], "one_electron_levels_in_the_gap_eV": {"HSE06": ["0.99: up, filled, 49% on W, 35% on S, 16% on Ru", "1.52: up, filled, 49% on W, 33% on S, 18% on Ru", "1.05: down, filled, 49% on W, 34% on S, 17% on Ru", "2.32: down, empty, 59% on W, 27% on S, 14% on Ru"], "r²SCAN+rVV10 with spin–orbit coupling": ["0.89: filled", "0.94: filled", "1.28: filled", "1.63: empty"]}, "charge_correction_eV": 0.78, "nearest_atoms": ["Ru 0.00 0.00 0.00", "S 1.74 -0.74 -1.45", "S 1.74 -0.74 1.46", "S 0.32 1.82 -1.48", "S 0.32 1.82 1.48", "S -1.42 -0.91 1.60", "S -1.42 -0.91 -1.60", "W -2.93 0.04 0.00", "W -1.35 -2.69 0.00", "W -1.29 2.81 0.00", "W 1.86 -2.68 0.00", "W 3.49 0.15 0.00", "W 1.96 2.85 0.00"], "next_states_found": [{"higher_by_eV": {"HSE06": 0.06}, "net_spin_μB": 1, "structure": "One Ru lies 0.09 Å along the normal and 0.36 Å sideways from a site of W, with 6 S at 2.27 (×2), 2.37, 2.40, 2.50 and 2.70 Å and 6 W at 2.88, 2.93, 3.07, 3.19, 3.53 and 3.58 Å."}, {"higher_by_eV": {"HSE06": 0.23}, "net_spin_μB": 3, "structure": "One Ru lies 0.07 Å along the normal from a site of W, with 6 S at 2.33 (×3) and 2.44 (×3) Å and 6 W at 3.20 Å."}]}], "lowest_neutral_shapes_of_the_search": [{"method": "r²SCAN+rVV10, roughly, in the small cell", "above_the_lowest_eV": 0.0, "net_spin_μB": 0, "structure": "One Ru lies 0.28 Å sideways from a site of W, with 6 S at 2.32 (×2) and 2.40 (×4) Å and 6 W at 2.97 (×2), 3.16 (×2) and 3.50 (×2) Å."}, {"method": "r²SCAN+rVV10, roughly, in the small cell", "above_the_lowest_eV": 0.35, "net_spin_μB": 0, "structure": "One Ru lies 0.23 Å along the normal and 0.19 Å sideways from a site of W, with 5 S at 2.31 (×2), 2.33 and 2.38 (×2) Å and 6 W at 3.03 (×2), 3.19 (×2) and 3.34 (×2) Å. From it, that site's other neighbours are 1 S at 3.09 Å."}], "run_times": ["r²SCAN+rVV10 single point in our DFT code (48 atoms): 13 s on 4 vCPUs (AMD EPYC).", "r²SCAN+rVV10 rough relaxations of the search, up to eight in turn, in our DFT code, 19 runs (48 atoms): 48 to 764 s each on 4 vCPUs (AMD EPYC, Intel Xeon).", "relaxations with a learned potential, and not DFT (48 atoms): 6 s on one shared H100.", "relaxations with the learned potential PET-MAD, and not DFT (48 atoms): 71 s on 16 vCPUs (Intel Xeon).", "r²SCAN+rVV10 single point in our DFT code, 6 runs (108 atoms): 21 to 90 s each on 16 vCPUs (AMD EPYC).", "r²SCAN+rVV10 relaxation in our DFT code, 13 runs (108 atoms): 51 to 189 s each on 16 vCPUs (AMD EPYC, Intel Xeon).", "HSE06 single point in our DFT code (108 atoms): 15 s on one H200.", "HSE06 relaxation in our DFT code, 6 runs (108 atoms): 10 to 20 s each on one H200.", "HSE06 relaxation in our DFT code, 6 runs (108 atoms): 113 to 352 s each on 16 vCPUs (AMD EPYC).", "HSE06 search for a lower electronic state in our DFT code, 4 runs (108 atoms): 33 to 44 s each on one H200.", "r²SCAN+rVV10 search for a lower electronic state in our DFT code, 5 runs (108 atoms): 204 to 372 s each on 16 vCPUs (AMD EPYC).", "screened hybrid single point in our DFT code (108 atoms): 20 s on one H200.", "screened hybrid single point with a search for a lower electronic state in our DFT code, 4 runs (108 atoms): 31 to 89 s each on one H200.", "rev-vdW-DF2 single point in our DFT code (108 atoms): 19 s on 16 vCPUs (AMD EPYC).", "rev-vdW-DF2 relaxation with a search for a lower electronic state in our DFT code, 4 runs (108 atoms): 53 to 225 s each on 16 vCPUs (AMD EPYC).", "r²SCAN+rVV10 spin–orbit single point in our DFT code (108 atoms): 9 s on one H200.", "r²SCAN+rVV10 spin–orbit single point with a search for a lower electronic state in our DFT code, 4 runs (108 atoms): 17 to 31 s each on one H200.", "r²SCAN+rVV10 single point in our DFT code (243 atoms): 12 s on one H100.", "r²SCAN+rVV10 relaxation in our DFT code, 4 runs (243 atoms): 14 to 42 s each on one H200.", "HSE06 search for a lower electronic state in our DFT code (108 atoms): 2,045 s on 16 vCPUs (Intel Xeon)."]}